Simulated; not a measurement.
{"formula": "ZrVIr", "space_group": "Amm2", "property": "orbital make-up of the electronic states", "method": {"name": "r²SCAN, with Löwdin's projections of the states", "program": "our DFT code", "known_error": "In our tests on 61 crystals, our DFT code and VASP agreed within 0.05 eV on a centre and 1 point on a share nine times in ten, but another choice of orbitals often changes a share by 10 to 60% of itself, and typically moves a centre by 0.1 eV, or by 0.3 for an early metal's d and 0.7 for a metal's p."}, "notes": ["Our DFT code projects the states on free atoms' orbitals, made orthogonal by Löwdin's method, and our own script averages over energy, so counts and shares are approximate.", "A shell's centre is the mean energy of the middle 80% of its filled states, over all its element's atoms, and its marks are the means around their 10% and 90% points. Its count includes its share of the bonds, so a formally empty shell has one too.", "Energies are from the Fermi level, and states are counted down to −12 eV, or −17 for Zr 4d and V 3d. A shell may have gaps between its marks, so its centre is a mean and needn't be a level. Weight in a distant band can pull a mark far out, and the centre too.", "Densities of states are of both spins, and are converged to about 5%, except beside narrow peaks and in dips. Those at the Fermi level are averaged over about 0.1 eV, so beside a steep edge they take in its tail.", "The rest of the states lies in shells that aren't named, such as most elements' outer s, or in no orbital, as between the atoms. Most metals' empty p shells aren't projected on, so their neighbours' counts and shares take in part of that weight.", "These states are calculated without spin–orbit coupling, which would split Ir 5d."], "structure": {"cell": {"a": 8.153, "b": 5.295, "c": 9.201}, "sites": [["Zr", "4c", 0.1939, 0, 0], ["Zr", "4c", 0.3166, 0, 0.3305], ["V", "4c", 0.2517, 0, 0.6656], ["V", "4d", 0, 0.2459, 0.2543], ["Ir", "2a", 0, 0, 0.499], ["Ir", "2b", 0.5, 0, 0.8362], ["Ir", "4e", 0.5, 0.2482, 0.0824]], "relaxed_in": "r²SCAN", "starting_structure": "a calculated one, made by putting other elements into a structure from the Materials Project or the Crystallography Open Database and relaxing it with the learned potential PET-OMat"}, "values": {"filled_shells": {"Zr 4d": {"electrons_per_atom": 3.1, "centre_eV": -2.15, "lower_mark_eV": -4.9, "upper_mark_eV": -0.5}, "V 3d": {"electrons_per_atom": 3.9, "centre_eV": -1.6, "lower_mark_eV": -4.1, "upper_mark_eV": -0.4}, "Ir 5d": {"electrons_per_atom": 7.9, "centre_eV": -3.58, "lower_mark_eV": -5.4, "upper_mark_eV": -1.3}}, "states_at_the_fermi_level_per_eV_per_atom": 0.59, "mean_states_per_eV_per_atom_in_ranges_from_the_fermi_level": {"−1.5 to 0 eV": 1.09, "−0.3 to 0 eV": 0.83, "0 to 0.3 eV": 0.71, "0 to 1.5 eV": 0.96}, "shares_at_the_fermi_level_percent": {"V 3d": 44, "Zr 4d": 26, "Ir 5d": 18, "the rest": 12}, "states_at_the_fermi_level_per_eV_per_atom_of_its_element": {"Zr 4d": 0.47, "V 3d": 0.78, "Ir 5d": 0.32}}, "ground_state": {"method": "r²SCAN", "program": "our DFT code", "energy_above_hull_meV_per_atom": 77, "magnetic_order": "none"}, "notes_on_the_results": {"notes": ["Within 1.5 eV of the Fermi level the density of states, per eV and atom and averaged over about 0.1 eV, is highest (1.36) at −0.75 eV. It stays above half of that from −2.28 to −0.03 eV, which reaches beyond those 1.5 eV. Within 1.5 eV of the Fermi level it is lowest (0.56) at +0.05 eV.", "The remaining notes are on the crystal's structure and ground state.", "The crystal lies 77 meV per atom above another structure of this formula, one from Alexandria in space group Imma."]}, "run_times": {"this_property": ["Our DFT code, r²SCAN single point with density of states (12 atoms, 320 k-points, 1,568-point k-mesh for the density of states): 95 s on 16 vCPUs (Intel Xeon)."]}}